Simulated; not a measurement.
{"formula": "LaHfPd2", "space_group": "R-3m", "property": "Bader charges", "method": {"name": "r²SCAN, with Bader's analysis of the density", "program": "our DFT code", "known_error": "In our tests on over 100 crystals, our DFT code's and VASP's mean charges of an element differed by 0.01 e in the median, and by about 0.3 e at most, in perchlorates, where our DFT code's match a calculation with all the electrons."}, "notes": ["A Bader charge is not an oxidation state: in a salt it's usually smaller, and in an alloy it also counts how the atoms share the space.", "Our own script averages the atoms' charges, and gives any maximum of the density on a bond between two like atoms of a non-metal or metalloid to those atoms.", "Electrons between the atoms, as in an electride, count as an atom's unless the density has a maximum there.", "The values leave out spin–orbit coupling."], "values": {"mean_charges_e": {"La": 1.49, "Hf": 1.39, "Pd": -1.44}, "mean_basin_volumes_Å3": {"La": 22.9, "Hf": 17.8, "Pd": 25.6}}, "structure": {"cell": {"a": 4.591, "c": 15.106}, "sites": [["La", "3a", 0, 0, 0], ["Hf", "3b", 0, 0, 0.5], ["Pd", "6c", 0, 0, 0.2103]], "relaxed_in": "r²SCAN", "starting_structure": "a calculated one from the Alexandria database"}, "ground_state": {"method": "r²SCAN", "program": "our DFT code", "energy_above_hull_meV_per_atom": 112, "magnetic_order": "none"}, "run_times": {"this_property": ["Our DFT code, r²SCAN single point with Bader charges (4 atoms, 2,560 k-points): 14 s on 4 vCPUs (AMD EPYC)."]}}